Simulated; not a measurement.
{"pair": "He–Sb", "atomic_numbers": [2, 51], "series": ["Short-range repulsion between He and another atom", "Short-range repulsion between Sb and another atom"], "about": "The energy of two neutral atoms as they're pushed together, over that of the separate atoms in the same method. It sets how an ion scatters and slows in plasma etching, sputtering and implantation. Each value is that of the lowest electronic state found with the nuclei at rest. A real collision can be too fast to stay in that state, and can eject electrons, and in a solid the neighbours change the last few eV.", "method": "All-electron calculations in PySCF, spin-unrestricted, with scalar relativity (spin-free X2C), Gaussian nuclei, density fitting and no spin–orbit coupling. The basis is Dyall's uncontracted all-electron triple-zeta one, to which we added even-tempered diffuse functions, and d and f functions in its gaps. It has no counterpoise correction. Of the functionals, r²SCAN is the main one, and only ωB97M-V has a term for dispersion.", "search": "At each distance r²SCAN searched the spins and the numbers of filled σ, π, δ and φ orbitals, in the like double-zeta basis, with real orbitals and the symmetry C2v. It moved one electron at a time, tried the neighbouring distances' configurations and orbitals, and tried opposite spins on the two atoms. The other methods ranked up to twelve of its configurations within 2 eV of its lowest, in that basis. Its own lowest few and each of theirs were then run in the triple-zeta basis, where each method gives its lowest. They all start from r²SCAN's orbitals, so they can miss a state that it puts higher or lacks, as where Hartree–Fock would part the two spins further, or slide into another of the same symmetry. No solution's stability was tested, so one may be a saddle point, and too high. For each free atom, up to eight within 2 eV were run in every method. A d-block atom was also run from every high-spin filling of its s and d orbitals, and of their hybrids. Under about 100 eV, Hartree–Fock then made a like search of its own for the pair, and gives the lower of its two results. MP2 and CCSD(T) weren't run on that search's states.", "correlated_methods": "CCSD(T) is unrestricted MP2 in the triple-zeta basis, plus the difference between CCSD(T) and MP2 in the double-zeta one, without its highest empty orbitals. For the pair it's the lowest over the configurations that are lowest in r²SCAN, ωB97M-V or MP2. A run with an amplitude over 0.6 has broken down, and isn't counted, for the pair or for an atom. CCSD(T) also needs the same Hartree–Fock determinant in both bases. So under 100 eV it isn't given where a jump in the difference between their MP2 correlation energies suggests otherwise, as at about 0.2% of points. MP2 and CCSD(T) correlate the outer 25 of the 53 electrons, and are given only at distances where a gap still lies between those and the rest. In MP2 tests of four heavy pairs that freeze shallow shells, that raised the repulsion by up to 4% at 20 to 110 eV, and by up to 16% at a few eV.", "formulas": "ZBL, Kr–C and Molière aren't calculations of this pair. They're the general screened Coulomb formulas that simulators of sputtering and implantation use, with the last two on Firsov's screening length, as in SDTrimSP's manual (Mutzke et al., report IPP 2019-02).", "numerical_checks": "A sample of 89 pairs was searched again, about twice as widely. Atoms with open d shells are the hardest to search, and there is one such atom in 39 of those pairs, and two in 14. Of the sample's 1845 distances, the second search was over 0.05 eV lower at 5 (at worst by 0.08 eV, for Mg–La at 2.2 Å, or 4% of its energy of 2.11 eV), and the first at 4 (at worst by 0.12 eV, for Br–Zr at 2 Å, or 7.1% of its energy of -1.67 eV). At 24 test geometries of 12 pairs, a much finer grid, exact integrals on the same density, and dropping fewer nearly dependent functions each moved r²SCAN's repulsion by at most 0.004 eV, and at most 0.7%.", "lab_check": "This sort of pair hasn't been checked against measurements, which we have only for pairs of noble gases. Pairs of noble gases missed our check against 26 curves of 14 pairs, which were fitted to the scattering of fast beams between 1954 and 1974, and mostly come from one review (Leonas, Sov. Phys. Usp. 15, 266 (1973)). At the middles of those curves, from 0.4 to 78 eV, r²SCAN's closest approach is off by a mean 5.4% (the mark was 5%, the signed mean is +3.7% and the worst 13%), CCSD(T)'s by 5.4% and the ZBL formula's by 9.7%. In its changes between pairs, of a mean 0.61 Å, r²SCAN is off by 21% (the mark was a third), with the right sign in 219 of the 222 over 0.1 Å.", "free_atoms_in_r²SCAN": {"He": {"spin": 0, "highest_filled_level_eV": -16.54}, "Sb": {"spin": 3, "highest_filled_level_eV": -5.83}}, "energies_eV": [{"distance_Å": 0.1, "r²SCAN": 6848.1, "LDA": 6845.9, "PBE0": 6847.1, "ωB97M-V": 6847.8, "Hartree–Fock": 6849.2, "MP2": 6847.7, "CCSD(T)": 6847.8, "ZBL": 7183.2, "Kr–C": 7017.6, "Molière": 6706.5}, {"distance_Å": 0.125, "r²SCAN": 4729.9, "LDA": 4728.0, "PBE0": 4729.1, "ωB97M-V": 4729.6, "Hartree–Fock": 4731.0, "MP2": 4729.3, "CCSD(T)": 4729.4, "ZBL": 4990.3, "Kr–C": 4843.5, "Molière": 4637.2}, {"distance_Å": 0.15, "r²SCAN": 3450.1, "LDA": 3448.1, "PBE0": 3449.4, "ωB97M-V": 3449.8, "Hartree–Fock": 3451.5, "MP2": 3449.6, "CCSD(T)": 3449.7, "ZBL": 3639.0, "Kr–C": 3517.4, "Molière": 3373.0}, {"distance_Å": 0.2, "r²SCAN": 2058.1, "LDA": 2055.4, "PBE0": 2057.3, "ωB97M-V": 2057.9, "Hartree–Fock": 2060.1, "MP2": 2057.9, "CCSD(T)": 2058.1, "ZBL": 2125.0, "Kr–C": 2049.8, "Molière": 1978.1}, {"distance_Å": 0.25, "r²SCAN": 1332.2, "LDA": 1329.2, "PBE0": 1331.4, "ωB97M-V": 1331.9, "Hartree–Fock": 1334.5, "MP2": 1332.3, "CCSD(T)": 1332.4, "ZBL": 1345.8, "Kr–C": 1302.3, "Molière": 1274.4}, {"distance_Å": 0.3, "r²SCAN": 893.0, "LDA": 890.5, "PBE0": 892.4, "ωB97M-V": 892.7, "Hartree–Fock": 894.9, "MP2": 893.0, "CCSD(T)": 893.0, "ZBL": 899.7, "Kr–C": 875.0, "Molière": 875.4}, {"distance_Å": 0.35, "r²SCAN": 615.6, "LDA": 613.5, "PBE0": 615.1, "ωB97M-V": 615.3, "Hartree–Fock": 617.2, "MP2": 615.4, "CCSD(T)": 615.4, "ZBL": 625.9, "Kr–C": 611.4, "Molière": 629.4}, {"distance_Å": 0.4, "r²SCAN": 437.4, "LDA": 435.4, "PBE0": 436.9, "ωB97M-V": 437.1, "Hartree–Fock": 438.7, "MP2": 437.1, "CCSD(T)": 437.1, "ZBL": 449.0, "Kr–C": 440.1, "Molière": 468.0}, {"distance_Å": 0.45, "r²SCAN": 320.3, "LDA": 318.4, "PBE0": 319.9, "ωB97M-V": 320.1, "Hartree–Fock": 321.7, "MP2": 320.0, "CCSD(T)": 320.0, "ZBL": 330.3, "Kr–C": 324.2, "Molière": 356.7}, {"distance_Å": 0.5, "r²SCAN": 241.3, "LDA": 239.3, "PBE0": 240.9, "ωB97M-V": 241.1, "Hartree–Fock": 242.8, "MP2": 241.0, "CCSD(T)": 241.0, "ZBL": 248.0, "Kr–C": 243.4, "Molière": 277.0}, {"distance_Å": 0.6, "r²SCAN": 145.7, "LDA": 143.7, "PBE0": 145.5, "ωB97M-V": 145.7, "Hartree–Fock": 147.8, "MP2": 145.6, "CCSD(T)": 145.7, "ZBL": 147.0, "Kr–C": 143.7, "Molière": 173.9}, {"distance_Å": 0.7, "r²SCAN": 91.74, "LDA": 89.78, "PBE0": 91.54, "ωB97M-V": 91.73, "Hartree–Fock": 93.9, "MP2": 91.65, "CCSD(T)": 91.85, "ZBL": 91.66, "Kr–C": 89.08, "Molière": 113.3}, {"distance_Å": 0.8, "r²SCAN": 58.24, "LDA": 56.54, "PBE0": 58.06, "ωB97M-V": 58.17, "Hartree–Fock": 60.04, "MP2": 58.19, "CCSD(T)": 58.31, "ZBL": 59.38, "Kr–C": 57.33, "Molière": 75.58}, {"distance_Å": 0.9, "r²SCAN": 37.1, "LDA": 35.67, "PBE0": 36.95, "ωB97M-V": 36.99, "Hartree–Fock": 38.53, "MP2": 37.08, "CCSD(T)": 37.12, "ZBL": 39.62, "Kr–C": 38.01, "Molière": 51.32}, {"distance_Å": 1.0, "r²SCAN": 23.85, "LDA": 22.61, "PBE0": 23.71, "ωB97M-V": 23.71, "Hartree–Fock": 25.0, "MP2": 23.86, "CCSD(T)": 23.84, "ZBL": 27.06, "Kr–C": 25.8, "Molière": 35.31}, {"distance_Å": 1.1, "r²SCAN": 15.57, "LDA": 14.47, "PBE0": 15.44, "ωB97M-V": 15.41, "Hartree–Fock": 16.55, "MP2": 15.62, "CCSD(T)": 15.57, "ZBL": 18.84, "Kr–C": 17.84, "Molière": 24.55}, {"distance_Å": 1.2, "r²SCAN": 10.4, "LDA": 9.4, "PBE0": 10.28, "ωB97M-V": 10.23, "Hartree–Fock": 11.27, "MP2": 10.5, "CCSD(T)": 10.41, "ZBL": 13.34, "Kr–C": 12.52, "Molière": 17.22}, {"distance_Å": 1.3, "r²SCAN": 7.172, "LDA": 6.244, "PBE0": 7.054, "ωB97M-V": 6.987, "Hartree–Fock": 7.971, "MP2": 7.311, "CCSD(T)": 7.196, "ZBL": 9.579, "Kr–C": 8.893, "Molière": 12.16}, {"distance_Å": 1.4, "r²SCAN": 5.146, "LDA": 4.277, "PBE0": 5.027, "ωB97M-V": 4.944, "Hartree–Fock": 5.895, "MP2": 5.316, "CCSD(T)": 5.181, "ZBL": 6.97, "Kr–C": 6.377, "Molière": 8.635}, {"distance_Å": 1.5, "r²SCAN": 3.87, "LDA": 3.052, "PBE0": 3.747, "ωB97M-V": 3.65, "Hartree–Fock": 4.578, "MP2": 4.059, "CCSD(T)": 3.908, "ZBL": 5.132, "Kr–C": 4.609, "Molière": 6.165}, {"distance_Å": 1.6, "r²SCAN": 3.062, "LDA": 2.291, "PBE0": 2.935, "ωB97M-V": 2.822, "Hartree–Fock": 3.732, "MP2": 3.261, "CCSD(T)": 3.097, "ZBL": 3.82, "Kr–C": 3.353, "Molière": 4.422}, {"distance_Å": 1.8, "r²SCAN": 2.219, "LDA": 1.536, "PBE0": 2.085, "ωB97M-V": 1.945, "Hartree–Fock": 2.752, "MP2": 2.414, "CCSD(T)": 2.232, "ZBL": 2.181, "Kr–C": 1.802, "Molière": 2.3}, {"distance_Å": 2.0, "r²SCAN": 1.424, "LDA": 1.132, "PBE0": 1.38, "ωB97M-V": 1.424, "Hartree–Fock": 1.662, "MP2": 1.463, "CCSD(T)": 1.467, "ZBL": 1.291, "Kr–C": 0.983, "Molière": 1.212}, {"distance_Å": 2.2, "r²SCAN": 0.827, "LDA": 0.603, "PBE0": 0.789, "ωB97M-V": 0.814, "Hartree–Fock": 0.993, "MP2": 0.839, "CCSD(T)": 0.845, "ZBL": 0.788, "Kr–C": 0.543, "Molière": 0.645}, {"distance_Å": 2.4, "r²SCAN": 0.476, "LDA": 0.308, "PBE0": 0.446, "ωB97M-V": 0.459, "Hartree–Fock": 0.587, "MP2": 0.474, "CCSD(T)": 0.479, "ZBL": 0.493, "Kr–C": 0.303, "Molière": 0.346}, {"distance_Å": 2.6, "r²SCAN": 0.273, "LDA": 0.147, "PBE0": 0.248, "ωB97M-V": 0.256, "Hartree–Fock": 0.344, "MP2": 0.263, "CCSD(T)": 0.267, "ZBL": 0.316, "Kr–C": 0.17, "Molière": 0.187}, {"distance_Å": 2.8, "r²SCAN": 0.155, "LDA": 0.062, "PBE0": 0.136, "ωB97M-V": 0.141, "Hartree–Fock": 0.199, "MP2": 0.142, "CCSD(T)": 0.145, "ZBL": 0.206, "Kr–C": 0.096, "Molière": 0.102}, {"distance_Å": 3.0, "r²SCAN": 0.088, "LDA": 0.019, "PBE0": 0.073, "ωB97M-V": 0.076, "Hartree–Fock": 0.115, "MP2": 0.075, "CCSD(T)": 0.076, "ZBL": 0.136, "Kr–C": 0.055, "Molière": 0.055}, {"distance_Å": 3.25, "r²SCAN": 0.044, "LDA": -0.003, "PBE0": 0.032, "ωB97M-V": 0.034, "Hartree–Fock": 0.057, "MP2": 0.032, "CCSD(T)": 0.032, "ZBL": 0.083, "Kr–C": 0.027, "Molière": 0.026}], "closest_approach": {"about": "The turning point of a head-on collision with that energy in the centre-of-mass frame, by interpolating each method's energies.", "values": [{"energy_eV": 1, "distance_Å": {"r²SCAN": 2.132, "LDA": 2.049, "PBE0": 2.118, "ωB97M-V": 2.131, "Hartree–Fock": 2.197, "MP2": 2.138, "CCSD(T)": 2.141, "ZBL": 2.102, "Kr–C": 1.994, "Molière": 2.061}, "formulas'_errors_in_%_of_r²SCAN's_distance": {"ZBL": -1.4, "Kr–C": -6.4, "Molière": -3.3}, "of_the_methods_but_Hartree–Fock": {"spread_in_%_of_r²SCAN's_distance": 4.3, "against_ZBL": "they disagree on the sign"}}, {"energy_eV": 3, "distance_Å": {"r²SCAN": 1.611, "LDA": 1.506, "PBE0": 1.59, "ωB97M-V": 1.574, "Hartree–Fock": 1.749, "MP2": 1.652, "CCSD(T)": 1.617, "ZBL": 1.685, "Kr–C": 1.635, "Molière": 1.718}, "formulas'_errors_in_%_of_r²SCAN's_distance": {"ZBL": 4.6, "Kr–C": 1.5, "Molière": 6.7}, "of_the_methods_but_Hartree–Fock": {"spread_in_%_of_r²SCAN's_distance": 9.1, "against_ZBL": "all stop the atoms closer together"}}, {"energy_eV": 10, "distance_Å": {"r²SCAN": 1.21, "LDA": 1.185, "PBE0": 1.207, "ωB97M-V": 1.206, "Hartree–Fock": 1.233, "MP2": 1.213, "CCSD(T)": 1.211, "ZBL": 1.287, "Kr–C": 1.265, "Molière": 1.357}, "formulas'_errors_in_%_of_r²SCAN's_distance": {"ZBL": 6.3, "Kr–C": 4.6, "Molière": 12.1}, "of_the_methods_but_Hartree–Fock": {"spread_in_%_of_r²SCAN's_distance": 2.3, "against_ZBL": "all stop the atoms closer together"}}, {"energy_eV": 30, "distance_Å": {"r²SCAN": 0.948, "LDA": 0.938, "PBE0": 0.947, "ωB97M-V": 0.947, "Hartree–Fock": 0.957, "MP2": 0.948, "CCSD(T)": 0.948, "ZBL": 0.972, "Kr–C": 0.96, "Molière": 1.045}, "formulas'_errors_in_%_of_r²SCAN's_distance": {"ZBL": 2.6, "Kr–C": 1.3, "Molière": 10.2}, "of_the_methods_but_Hartree–Fock": {"spread_in_%_of_r²SCAN's_distance": 1.1, "against_ZBL": "all stop the atoms closer together"}}, {"energy_eV": 100, "distance_Å": {"r²SCAN": 0.681, "LDA": 0.677, "PBE0": 0.681, "ωB97M-V": 0.681, "Hartree–Fock": 0.686, "MP2": 0.681, "CCSD(T)": 0.681, "ZBL": 0.681, "Kr–C": 0.675, "Molière": 0.73}, "formulas'_errors_in_%_of_r²SCAN's_distance": {"ZBL": 0.0, "Kr–C": -0.9, "Molière": 7.2}, "of_the_methods_but_Hartree–Fock": {"spread_in_%_of_r²SCAN's_distance": 0.7, "against_ZBL": "they disagree on the sign"}}, {"energy_eV": 300, "distance_Å": {"r²SCAN": 0.4612, "LDA": 0.4601, "PBE0": 0.4609, "ωB97M-V": 0.4611, "Hartree–Fock": 0.462, "MP2": 0.461, "CCSD(T)": 0.461, "ZBL": 0.4664, "Kr–C": 0.4632, "Molière": 0.4839}, "formulas'_errors_in_%_of_r²SCAN's_distance": {"ZBL": 1.1, "Kr–C": 0.4, "Molière": 4.9}, "of_the_methods_but_Hartree–Fock": {"spread_in_%_of_r²SCAN's_distance": 0.2, "against_ZBL": "all stop the atoms closer together"}}, {"energy_eV": 1000, "distance_Å": {"r²SCAN": 0.2854, "LDA": 0.2851, "PBE0": 0.2854, "ωB97M-V": 0.2854, "Hartree–Fock": 0.2857, "MP2": 0.2855, "CCSD(T)": 0.2855, "ZBL": 0.2863, "Kr–C": 0.2826, "Molière": 0.2815}, "formulas'_errors_in_%_of_r²SCAN's_distance": {"ZBL": 0.3, "Kr–C": -1.0, "Molière": -1.4}, "of_the_methods_but_Hartree–Fock": {"spread_in_%_of_r²SCAN's_distance": 0.1, "against_ZBL": "all stop the atoms closer together"}}, {"energy_eV": 3000, "distance_Å": {"r²SCAN": 0.1624, "LDA": 0.1623, "PBE0": 0.1624, "ωB97M-V": 0.1624, "Hartree–Fock": 0.1624, "MP2": 0.1624, "CCSD(T)": 0.1624, "ZBL": 0.1669, "Kr–C": 0.1637, "Molière": 0.1601}, "formulas'_errors_in_%_of_r²SCAN's_distance": {"ZBL": 2.8, "Kr–C": 0.8, "Molière": -1.4}, "of_the_methods_but_Hartree–Fock": {"spread_in_%_of_r²SCAN's_distance": 0.0, "against_ZBL": "all stop the atoms closer together"}}]}, "momentum_transfer_cross_section": {"about": "The classical scattering integral of 1 − cos θ over the impact area, at that energy in the centre-of-mass frame, by our own quadrature. A calculated curve counts only where it's positive, so the pair's attraction is left out. The nuclear stopping is the energy that the moving atom loses to one at rest, integrated over the impact area, and so is that area times half its loss in a head-on collision. It's for the elements' mean masses, and leaves out electronic stopping.", "values": [{"energy_eV": 100, "area_Å²": {"r²SCAN": 1.82, "LDA": 1.8, "PBE0": 1.82, "ωB97M-V": 1.82, "Hartree–Fock": 1.85, "MP2": 1.82, "CCSD(T)": 1.82, "ZBL": 1.85, "Kr–C": 1.81, "Molière": 2.15}, "formulas'_errors_in_%_of_r²SCAN's_area": {"ZBL": 1.4, "Kr–C": -0.5, "Molière": 17.9}, "nuclear_stopping": {"He on Sb": {"energy_in_the_laboratory_eV": 103, "eV_Å²": {"r²SCAN": 11.6, "ZBL": 11.7}}, "Sb on He": {"energy_in_the_laboratory_eV": 3142, "eV_Å²": {"r²SCAN": 352.0, "ZBL": 357.0}}}}, {"energy_eV": 300, "area_Å²": {"r²SCAN": 0.9, "LDA": 0.894, "PBE0": 0.899, "ωB97M-V": 0.9, "Hartree–Fock": 0.906, "MP2": 0.899, "CCSD(T)": 0.9, "ZBL": 0.909, "Kr–C": 0.896, "Molière": 1.02}, "formulas'_errors_in_%_of_r²SCAN's_area": {"ZBL": 1.0, "Kr–C": -0.5, "Molière": 13.1}, "nuclear_stopping": {"He on Sb": {"energy_in_the_laboratory_eV": 310, "eV_Å²": {"r²SCAN": 17.2, "ZBL": 17.3}}, "Sb on He": {"energy_in_the_laboratory_eV": 9426, "eV_Å²": {"r²SCAN": 523.0, "ZBL": 528.0}}}}, {"energy_eV": 1000, "area_Å²": {"r²SCAN": 0.363, "LDA": 0.362, "PBE0": 0.363, "ωB97M-V": 0.363, "Hartree–Fock": 0.364, "MP2": 0.363, "CCSD(T)": 0.363, "ZBL": 0.368, "Kr–C": 0.361, "Molière": 0.375}, "formulas'_errors_in_%_of_r²SCAN's_area": {"ZBL": 1.3, "Kr–C": -0.6, "Molière": 3.1}, "nuclear_stopping": {"He on Sb": {"energy_in_the_laboratory_eV": 1033, "eV_Å²": {"r²SCAN": 23.1, "ZBL": 23.4}}, "Sb on He": {"energy_in_the_laboratory_eV": 31420, "eV_Å²": {"r²SCAN": 704.0, "ZBL": 712.0}}}}, {"energy_eV": 3000, "area_Å²": {"r²SCAN": 0.135, "LDA": 0.135, "PBE0": 0.135, "ωB97M-V": 0.135, "Hartree–Fock": 0.135, "MP2": 0.135, "CCSD(T)": 0.135, "ZBL": 0.138, "Kr–C": 0.134, "Molière": 0.131}, "formulas'_errors_in_%_of_r²SCAN's_area": {"ZBL": 2.5, "Kr–C": -0.7, "Molière": -3.0}, "nuclear_stopping": {"He on Sb": {"energy_in_the_laboratory_eV": 3099, "eV_Å²": {"r²SCAN": 25.8, "ZBL": 26.4}}, "Sb on He": {"energy_in_the_laboratory_eV": 94261, "eV_Å²": {"r²SCAN": 784.0, "ZBL": 804.0}}}}]}, "electronic_states": {"about": "In r²SCAN. The screening is the energy as a share of the bare nuclei's repulsion. The spin is the excess of electrons with one spin over those with the other, or 2S. Where S² is well over S(S + 1), the determinant mixes several spin states, and its spin needn't be the true ground state's. Other methods' spins are given where their lowest configuration's differs. A dipole is positive if the second atom's end is. The next configuration's energy is over the lowest's, and is given only where one that was run lies within 1 eV. It has to differ in its numbers of σ, π, δ or φ electrons, or of doubly filled orbitals.", "values": [{"distance_Å": 0.1, "screening": 0.466, "electrons": "22 σ, 23 π, 8 δ", "spin": 1, "S²": 0.76, "highest_filled_level_eV": -6.69, "dipole_D": -0.19, "next_configuration_eV": 0.71, "starts_tried": 5}, {"distance_Å": 0.125, "screening": 0.403, "electrons": "22 σ, 23 π, 8 δ", "spin": 1, "S²": 0.76, "highest_filled_level_eV": -6.65, "dipole_D": -0.22, "next_configuration_eV": 0.81, "starts_tried": 6}, {"distance_Å": 0.15, "screening": 0.352, "electrons": "22 σ, 23 π, 8 δ", "spin": 1, "S²": 0.76, "highest_filled_level_eV": -6.64, "dipole_D": -0.23, "next_configuration_eV": 0.83, "starts_tried": 6}, {"distance_Å": 0.2, "screening": 0.28, "electrons": "22 σ, 23 π, 8 δ", "spin": 1, "S²": 0.76, "highest_filled_level_eV": -6.53, "dipole_D": -0.2, "starts_tried": 6}, {"distance_Å": 0.25, "screening": 0.227, "electrons": "22 σ, 23 π, 8 δ", "spin": 1, "S²": 0.76, "highest_filled_level_eV": -6.24, "dipole_D": -0.23, "starts_tried": 6}, {"distance_Å": 0.3, "screening": 0.182, "electrons": "22 σ, 23 π, 8 δ", "spin": 1, "S²": 0.76, "highest_filled_level_eV": -6.08, "dipole_D": -0.28, "starts_tried": 6}, {"distance_Å": 0.35, "screening": 0.147, "electrons": "22 σ, 23 π, 8 δ", "spin": 1, "S²": 0.76, "highest_filled_level_eV": -6.07, "dipole_D": -0.31, "starts_tried": 6}, {"distance_Å": 0.4, "screening": 0.119, "electrons": "22 σ, 23 π, 8 δ", "spin": 1, "S²": 0.76, "highest_filled_level_eV": -6.12, "dipole_D": -0.37, "starts_tried": 6}, {"distance_Å": 0.45, "screening": 0.0981, "electrons": "22 σ, 23 π, 8 δ", "spin": 1, "S²": 0.76, "highest_filled_level_eV": -6.16, "dipole_D": -0.49, "starts_tried": 6}, {"distance_Å": 0.5, "screening": 0.0821, "electrons": "22 σ, 23 π, 8 δ", "spin": 1, "S²": 0.76, "highest_filled_level_eV": -6.15, "dipole_D": -0.7, "starts_tried": 6}, {"distance_Å": 0.6, "screening": 0.0595, "electrons": "22 σ, 23 π, 8 δ", "spin": 1, "S²": 0.76, "highest_filled_level_eV": -5.94, "dipole_D": -1.32, "starts_tried": 6}, {"distance_Å": 0.7, "screening": 0.0437, "electrons": "22 σ, 23 π, 8 δ", "spin": 1, "S²": 0.76, "highest_filled_level_eV": -5.59, "dipole_D": -1.8, "starts_tried": 6}, {"distance_Å": 0.8, "screening": 0.0317, "electrons": "22 σ, 23 π, 8 δ", "spin": 1, "S²": 0.76, "highest_filled_level_eV": -5.31, "dipole_D": -1.91, "starts_tried": 5}, {"distance_Å": 0.9, "screening": 0.0227, "electrons": "22 σ, 23 π, 8 δ", "spin": 1, "S²": 0.76, "highest_filled_level_eV": -5.12, "dipole_D": -1.83, "starts_tried": 5}, {"distance_Å": 1.0, "screening": 0.0162, "electrons": "22 σ, 23 π, 8 δ", "spin": 1, "S²": 0.76, "highest_filled_level_eV": -4.98, "dipole_D": -1.71, "starts_tried": 5}, {"distance_Å": 1.1, "screening": 0.0117, "electrons": "22 σ, 23 π, 8 δ", "spin": 1, "S²": 0.76, "highest_filled_level_eV": -4.86, "dipole_D": -1.6, "starts_tried": 5}, {"distance_Å": 1.2, "screening": 0.0085, "electrons": "22 σ, 23 π, 8 δ", "spin": 1, "S²": 0.76, "highest_filled_level_eV": -4.76, "dipole_D": -1.48, "starts_tried": 7}, {"distance_Å": 1.3, "screening": 0.00635, "electrons": "22 σ, 23 π, 8 δ", "spin": 1, "S²": 0.76, "highest_filled_level_eV": -4.67, "dipole_D": -1.37, "starts_tried": 8}, {"distance_Å": 1.4, "screening": 0.00491, "electrons": "22 σ, 23 π, 8 δ", "spin": 1, "S²": 0.76, "highest_filled_level_eV": -4.6, "dipole_D": -1.25, "starts_tried": 8}, {"distance_Å": 1.5, "screening": 0.00395, "electrons": "22 σ, 23 π, 8 δ", "spin": 1, "S²": 0.76, "highest_filled_level_eV": -4.54, "dipole_D": -1.14, "starts_tried": 9}, {"distance_Å": 1.6, "screening": 0.00334, "electrons": "22 σ, 23 π, 8 δ", "spin": 1, "S²": 0.76, "highest_filled_level_eV": -4.49, "dipole_D": -1.02, "starts_tried": 9}, {"distance_Å": 1.8, "screening": 0.00272, "electrons": "22 σ, 23 π, 8 δ", "spin": 1, "S²": 0.76, "highest_filled_level_eV": -4.45, "dipole_D": -0.79, "spin_in_other_methods": {"Hartree–Fock": 3}, "next_configuration_eV": 0.21, "starts_tried": 9}, {"distance_Å": 2.0, "screening": 0.00194, "electrons": "23 σ, 22 π, 8 δ", "spin": 3, "S²": 3.75, "highest_filled_level_eV": -4.52, "dipole_D": -1.43, "next_configuration_eV": 0.45, "starts_tried": 10}, {"distance_Å": 2.2, "screening": 0.00124, "electrons": "23 σ, 22 π, 8 δ", "spin": 3, "S²": 3.75, "highest_filled_level_eV": -4.97, "dipole_D": -1.04, "next_configuration_eV": 0.91, "starts_tried": 11}, {"distance_Å": 2.4, "screening": 0.000778, "electrons": "23 σ, 22 π, 8 δ", "spin": 3, "S²": 3.75, "highest_filled_level_eV": -5.28, "dipole_D": -0.74, "starts_tried": 11}, {"distance_Å": 2.6, "screening": 0.000483, "electrons": "23 σ, 22 π, 8 δ", "spin": 3, "S²": 3.75, "highest_filled_level_eV": -5.48, "dipole_D": -0.52, "starts_tried": 11}, {"distance_Å": 2.8, "screening": 0.000296, "electrons": "23 σ, 22 π, 8 δ", "spin": 3, "S²": 3.75, "highest_filled_level_eV": -5.61, "dipole_D": -0.36, "starts_tried": 11}, {"distance_Å": 3.0, "screening": 0.000181, "electrons": "23 σ, 22 π, 8 δ", "spin": 3, "S²": 3.75, "highest_filled_level_eV": -5.69, "dipole_D": -0.25, "starts_tried": 11}, {"distance_Å": 3.25, "screening": 9.64e-05, "electrons": "23 σ, 22 π, 8 δ", "spin": 3, "S²": 3.75, "highest_filled_level_eV": -5.75, "dipole_D": -0.15, "starts_tried": 10}]}, "convergence_with_the_basis": [{"distance_Å": 0.15, "r²SCAN_eV": {"double_zeta": 3454.0, "triple_zeta": 3450.1, "quadruple_zeta": 3449.2}, "triple_over_quadruple_in_%": 0.0}, {"distance_Å": 0.45, "r²SCAN_eV": {"double_zeta": 322.5, "triple_zeta": 320.3, "quadruple_zeta": 319.3}, "triple_over_quadruple_in_%": 0.3}, {"distance_Å": 1.0, "r²SCAN_eV": {"double_zeta": 24.07, "triple_zeta": 23.85, "quadruple_zeta": 23.81}, "triple_over_quadruple_in_%": 0.1}, {"distance_Å": 1.6, "r²SCAN_eV": {"double_zeta": 3.128, "triple_zeta": 3.062, "quadruple_zeta": 3.045}, "triple_over_quadruple_in_%": 0.5}], "against_VASP": {"about": "How close VASP's PAW files can come. These are other runs than those above: r²SCAN without spin and with Fermi smearing of 0.3 eV, for the pair and its atoms, so that both codes treat spin and occupations alike. The values are free energies. VASP had its PBE-made files, a cubic box of 11 Å and the stated cutoff. Its error is against PySCF with all electrons, and includes those of its frozen cores, its overlapping spheres, its cutoff and its box, and that of PySCF's basis. The box's reached 3.5% in tests with Cs, at 3 eV. VASP's error is given as a percentage only where the all-electron repulsion is over 3 eV. A null is a run that didn't converge or finish, as VASP's may not where its spheres overlap far.", "values": [{"distance_Å": 0.5, "all_electrons_eV": 240.3, "VASP_eV": {"He and Sb at 400 eV": 117.7, "He_GW and Sb_sv_GW at 900 eV": 284.1}, "error_in_%": {"He and Sb at 400 eV": -51.0, "He_GW and Sb_sv_GW at 900 eV": 18.2}}, {"distance_Å": 0.6, "all_electrons_eV": 144.8, "VASP_eV": {"He and Sb at 400 eV": 81.99, "He_GW and Sb_sv_GW at 900 eV": 162.9}, "error_in_%": {"He and Sb at 400 eV": -43.4, "He_GW and Sb_sv_GW at 900 eV": 12.5}}, {"distance_Å": 0.7, "all_electrons_eV": 90.79, "VASP_eV": {"He and Sb at 400 eV": 58.74, "He_GW and Sb_sv_GW at 900 eV": 96.68}, "error_in_%": {"He and Sb at 400 eV": -35.3, "He_GW and Sb_sv_GW at 900 eV": 6.5}}, {"distance_Å": 0.8, "all_electrons_eV": 57.28, "VASP_eV": {"He and Sb at 400 eV": 42.32, "He_GW and Sb_sv_GW at 900 eV": 59.09}, "error_in_%": {"He and Sb at 400 eV": -26.1, "He_GW and Sb_sv_GW at 900 eV": 3.2}}, {"distance_Å": 0.9, "all_electrons_eV": 36.14, "VASP_eV": {"He and Sb at 400 eV": 30.17, "He_GW and Sb_sv_GW at 900 eV": 36.91}, "error_in_%": {"He and Sb at 400 eV": -16.5, "He_GW and Sb_sv_GW at 900 eV": 2.1}}, {"distance_Å": 1.0, "all_electrons_eV": 22.87, "VASP_eV": {"He and Sb at 400 eV": 21.14, "He_GW and Sb_sv_GW at 900 eV": 23.21}, "error_in_%": {"He and Sb at 400 eV": -7.6, "He_GW and Sb_sv_GW at 900 eV": 1.5}}, {"distance_Å": 1.1, "all_electrons_eV": 14.59, "VASP_eV": {"He and Sb at 400 eV": 14.52, "He_GW and Sb_sv_GW at 900 eV": 14.71}, "error_in_%": {"He and Sb at 400 eV": -0.5, "He_GW and Sb_sv_GW at 900 eV": 0.8}}, {"distance_Å": 1.2, "all_electrons_eV": 9.42, "VASP_eV": {"He and Sb at 400 eV": 9.786, "He_GW and Sb_sv_GW at 900 eV": 9.459}, "error_in_%": {"He and Sb at 400 eV": 3.9, "He_GW and Sb_sv_GW at 900 eV": 0.4}}, {"distance_Å": 1.3, "all_electrons_eV": 6.186, "VASP_eV": {"He and Sb at 400 eV": 6.5, "He_GW and Sb_sv_GW at 900 eV": 6.201}, "error_in_%": {"He and Sb at 400 eV": 5.1, "He_GW and Sb_sv_GW at 900 eV": 0.2}}, {"distance_Å": 1.4, "all_electrons_eV": 4.158, "VASP_eV": {"He and Sb at 400 eV": 4.32, "He_GW and Sb_sv_GW at 900 eV": 4.164}, "error_in_%": {"He and Sb at 400 eV": 3.9, "He_GW and Sb_sv_GW at 900 eV": 0.1}}, {"distance_Å": 1.5, "all_electrons_eV": 2.88, "VASP_eV": {"He and Sb at 400 eV": 2.931, "He_GW and Sb_sv_GW at 900 eV": 2.88}}, {"distance_Å": 1.6, "all_electrons_eV": 2.071, "VASP_eV": {"He and Sb at 400 eV": 2.068, "He_GW and Sb_sv_GW at 900 eV": 2.068}}]}, "run_times": ["a free atom's levels in PySCF, in r²SCAN and then Hartree–Fock, to choose its frozen core, 2 runs (1 atoms): 2 to 17 s each on 16 vCPUs (AMD EPYC).", "all-electron runs of a free atom in PySCF: a search of its configurations in r²SCAN, and then LDA, PBE0, ωB97M-V, Hartree–Fock, MP2 and CCSD(T), 2 runs (1 atoms): 6 to 54 s each on 16 vCPUs (AMD EPYC).", "all-electron runs of the pair at each distance in PySCF: a search of its configurations in r²SCAN, and then LDA, PBE0, ωB97M-V, Hartree–Fock, MP2 and CCSD(T) (2 atoms): 431 s on 32 vCPUs (AMD EPYC).", "a search of the pair's configurations, in all-electron Hartree–Fock in PySCF (2 atoms): 192 s on 16 vCPUs (AMD EPYC).", "all-electron r²SCAN single points without spin in PySCF, of the pair and its atoms (2 atoms): 26 s on 16 vCPUs (AMD EPYC)."]}